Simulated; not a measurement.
{"formula": "NiPd6Cu", "space_group": "P4/mmm", "property": "relaxed structure and formation energy", "method": {"name": "r²SCAN", "program": "dft", "known_error": "On magnetic metals in our tests, it missed measured formation enthalpies by 0.08 eV per atom and volumes by 2% on average. Its competing phases and elements may have used any of our builds. Put on one zero, their energies agreed within 0.13 meV per atom in nine of ten, but about one magnetic run in fifty ended in another state."}, "notes": ["A learned potential took the relaxation's first steps, and DFT finished it. No distortion of lower symmetry was looked for, except any that an order of spins or orbitals brings, so the crystal may be unstable against one.", "The hull is built from a list of measured and predicted phases of these elements, in the same method. Most of those were relaxed by a learned potential and then loosely by DFT, which in a few left the potential's cell as it was.", "In our tests the cohesive energies of 22 transition metals missed by 0.4 eV per atom on average, and a compound carries its elements' errors in proportion.", "The states at the Fermi level are averaged over about 0.1 eV.", "A label such as Pd1 counts that element's sites, in the structure's order.", "The formation energy is relative to ferromagnetic fcc Ni, fcc Pd (ferromagnetic in r²SCAN, unlike the real metal; the moments lower that metal by about 10 meV per Pd atom) and fcc Cu.", "Our list of phases has no other structure of this formula, so none was compared.", "r²SCAN can give a metal moments that are too large, or that the real one lacks, and can choose the wrong order."], "caution": "Some of these results are doubtful; see the notes after them.", "structure": {"cell": {"a": 3.841, "c": 7.664}, "sites": [["Ni", "1a", 0, 0, 0], ["Pd", "1c", 0.5, 0.5, 0], ["Pd", "1d", 0.5, 0.5, 0.5], ["Pd", "4i", 0, 0.5, 0.2485], ["Cu", "1b", 0, 0, 0.5]], "relaxed_in": "r²SCAN", "before_relaxation": {"source": "a calculated one from the Alexandria database", "space_group": "P4/mmm", "cell": {"a": 3.877, "c": 7.743}, "sites": [["Ni", "1a", 0, 0, 0], ["Pd", "1c", 0.5, 0.5, 0], ["Pd", "1d", 0.5, 0.5, 0.5], ["Pd", "4i", 0, 0.5, 0.2481], ["Cu", "1b", 0, 0, 0.5]]}}, "values": {"formation_energy_eV_per_atom": -0.021, "energy_above_hull_meV_per_atom": 21, "cohesive_energy_eV_per_atom": 4.16, "band_gap_eV": 0.0, "states_at_fermi_level_per_eV_per_atom": 1.01, "unenhanced_sommerfeld_coefficient_mJ_per_K2_per_mol_of_atoms": 2.39, "density_g_per_cm3": 11.17, "volume_Å3_per_atom": 14.13, "magnetic_order": "ferromagnetic", "kind_of_order_is_decided_in_this_method": true, "net_moment_μB_per_formula_unit": 2.53, "dimensions_of_bonding": 3, "is_polar": false, "nearest_neighbours_Å": {"Ni–Pd": 2.7, "Pd–Pd": 2.7, "Pd–Cu": 2.72}, "neighbours": {"Ni": "12 Pd (8 at 2.70 and 4 at 2.72 Å) [cuboctahedron]", "Pd1": "8 Pd at 2.70 Å and 4 Ni at 2.72 Å [cuboctahedron]", "Pd2": "4 Cu at 2.72 Å and 8 Pd at 2.72 Å [cuboctahedron]", "Pd3": "2 Ni at 2.70 Å, 8 Pd (2 at 2.70 and 6 at 2.72 Å) and 2 Cu at 2.72 Å [cuboctahedron]", "Cu": "12 Pd at 2.72 Å [cuboctahedron]"}, "shortest_distances_of_other_pairs_Å": {"Ni–Cu": 3.83, "Ni–Ni": 3.84, "Cu–Cu": 3.84}, "lowest_mixture_of_other_formulas": [{"formula": "NiPd3", "space_group": "P4/mmm", "share_of_atoms": 0.5, "formation_energy_eV_per_atom": -0.023, "structure_is_by_analogy": true}, {"formula": "PdCu", "space_group": "Pm-3m", "share_of_atoms": 0.25, "formation_energy_eV_per_atom": -0.124, "structure_is_from": "the Materials Project"}, {"formula": "Pd", "share_of_atoms": 0.25}], "energy_above_that_mixture_meV_per_atom": 21}, "notes_on_the_results": {"notes": ["In its magnetic order, a distortion strains the crystal by up to 0.2% and shifts atoms by up to 0.02 Å, which is averaged out in the structure that is given.", "The search for the ground state has two passes, and its times and messages cover both. That descent is used where it ends clearly lower. The competing phases had no such descent, so a magnetic one may have a lower state too, which would raise the crystal against it.", "The filling of the orbitals can lower the symmetry, and so split sites and k-points that would be equivalent. The space group, polarity and names of k-points here are those of the structure with any slight distortion averaged out. To within 0.01 Å, the relaxed atoms themselves have the space group P2/m."]}, "run_times": {"relaxation_and_ground_state": ["The learned potential PET-OMat, first guess at the structure, which DFT may not use (8 atoms): 11 s on 4 vCPUs (AMD EPYC).", "r²SCAN single point, 11 runs (spin-polarised): from 25 s (8 atoms, 72 k-points) to 1.8 min (16 atoms, 196 k-points, light settings) on 4 vCPUs (AMD EPYC), summing to 11 min.", "r²SCAN single point, 5 runs (spin-polarised): from 37 s (16 atoms, 392 k-points) to 6.0 min (16 atoms, 192 k-points, light settings) on 16 vCPUs (AMD EPYC), summing to 14 min.", "r²SCAN relaxation (8 atoms, 384 k-points, spin-polarised, 6 steps): 66 s on 16 vCPUs (AMD EPYC).", "r²SCAN relaxation (8 atoms, 384 k-points, spin-polarised, 6 steps): 5.1 min on 4 vCPUs (Intel Xeon).", "r²SCAN single point (8 atoms, 384 k-points, light settings): 10 s on 4 vCPUs (AMD EPYC).", "r²SCAN search for the lowest filling of the orbitals (8 atoms, 72 k-points, spin-polarised): 1.8 min on 4 vCPUs (Intel Xeon).", "r²SCAN relaxation, 4 runs (8 atoms, spin-polarised): from 2.5 min (320 k-points, 5 steps) to 3.5 min (784 k-points, 5 steps) on 4 vCPUs (Intel Xeon), summing to 12 min.", "r²SCAN relaxation (16 atoms, 392 k-points, spin-polarised, 4 steps): 2.1 min on 16 vCPUs (Intel Xeon).", "r²SCAN single point, 12 runs (light settings): from 32 s (8 atoms, 392 k-points, spin-polarised) to 4.8 min (32 atoms, 96 k-points, spin-polarised) on 4 vCPUs (Intel Xeon), summing to 19 min.", "r²SCAN single point with band energies (8 atoms, 784 k-points, bands at 482 k-points, spin-polarised): 2.7 min on 4 vCPUs (Intel Xeon).", "Together these used 8.2 vCPU-hours."]}}